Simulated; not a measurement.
{"formula": "C8H20Cl4O6Tc", "space_group": "Fdd2", "property": "refractive index and optical absorption", "method": {"name": "r²SCAN+rVV10 by independent particles, moved to HSE06's gap, without excitons, local fields, phonons or spin–orbit coupling", "program": "dft", "known_error": "We have no test on magnets, and in our tests on 54 other crystals with direct gaps over 1.2 eV, it missed the refractive index measured below the gap by 3% on average."}, "notes": ["In a magnet one shift for all transitions is crude, and those within an ion's own shell, which colour many such crystals, are missing.", "The onsets share the error of HSE06's gap. In our one test on a magnet of a 4d or 5d metal HSE06's gap was about 2 eV wider than the measured one, and in 44 magnetic insulators of 3d metals it missed by 0.7 eV on average.", "The remaining notes are on the crystal's structure and ground state.", "Without a U, the gap in r²SCAN+rVV10 of a compound with moments on an open d shell can be several times too narrow.", "r²SCAN+rVV10 can choose the wrong magnetic order, or give one to a crystal that really has none."], "caution": "The crystal's structure or ground state is in some doubt; see the notes after the results.", "structure": {"cell": {"a": 18.213, "b": 25.513, "c": 6.806}, "sites": [["Tc", "8a", 0, 0, -0.0028], ["H", "16b", 0.0001, 0.1567, 0.732], ["H", "16b", 0.0109, 0.2585, 0.358], ["H", "16b", 0.0375, 0.4253, 0.7583], ["H", "16b", 0.0524, 0.3155, 0.6734], ["H", "16b", 0.0429, 0.0788, 0.544], ["H", "16b", 0.0454, 0.1783, 0.1768], ["H", "16b", 0.0528, 0.2776, 1.0044], ["H", "16b", 0.098, 0.1534, 0.7418], ["H", "16b", 0.0995, 0.1203, 0.3957], ["H", "16b", 0.108, 0.4649, 0.7425], ["C", "16b", -0.0009, 0.2205, 0.4234], ["C", "16b", 0.0045, 0.3215, 0.767], ["C", "16b", 0.0494, 0.1182, 0.4848], ["C", "16b", 0.0508, 0.1587, 0.6455], ["O", "16b", 0.0124, 0.3718, 0.859], ["O", "16b", 0.0537, 0.4616, 0.7234], ["O", "16b", 0.0575, 0.2102, 0.5602], ["Cl", "16b", 0.0683, 0.4547, 0.2672], ["Cl", "16b", 0.0907, 0.0647, 0.0249]], "relaxed_in": "r²SCAN+rVV10", "starting_structure": "a measured one from the Crystallography Open Database"}, "values": {"refractive_index_at_long_wavelengths": 1.7, "electronic_permittivity": 2.88, "refractive_index_at_589_nm": 1.73, "refractive_index_at_589_nm_by_polarisation": {"along a": 1.77, "along b": 1.74, "along c": 1.69}, "birefringence_at_long_wavelengths": 0.069, "birefringence_at_589_nm": 0.082, "abbe_number": 24, "onset_of_direct_absorption_at_1_per_μm_eV": 3.63, "onset_above_band_gap_eV": 0.36, "onset_of_direct_absorption_at_10_per_μm_eV": 3.69, "direct_absorption_at_589_nm_per_μm": 0, "efficiency_of_an_ideal_solar_cell_0.5_μm_thick_by_direct_absorption_percent": 0.7}, "ground_state": {"method": "r²SCAN+rVV10", "program": "dft", "energy_above_hull_meV_per_atom": 137, "magnetic_order": "ferromagnetic", "kind_of_order_is_decided_in_this_method": false}, "notes_on_the_results": {"notes": ["Every transition is moved up by 1.14 eV, which makes the least direct gap 3.63 eV, as in HSE06. The band gap in HSE06 is 3.28 eV, and without a phonon or the flip of a spin nothing is absorbed between the two.", "The transition across r²SCAN+rVV10's least direct gap, at Γ, is forbidden or nearly so: its Kane energy 2|p|²/m is under 0.01 eV. The first transition at that point whose mean Kane energy is 1 eV or more lies 1.11 eV higher. But absorption is strong just above that gap, so the transition across the least direct gap doesn't describe the edge.", "Up to 11 eV, the mean ε₂, smoothed by 0.1 eV, has 6 peaks, of which the lowest in energy and the most prominent are 0.50 at 3.7 eV, 2.0 at 4.7 eV, 2.1 at 6.9 eV and 2.2 at 7.7 eV.", "The remaining notes are on the crystal's structure and ground state.", "Its volume ends 5% smaller than in the measured structure from which it began. The calculation leaves out thermal and zero-point expansion.", "The magnetic order is undecided, since the lowest states are too close to rank with confidence.", "The gap depends on the order: in r²SCAN+rVV10 and on the same k-points, another state, with opposed spins and no net moment, has a gap that is 0.07 eV wider."]}, "run_times": {"this_property": ["HSE06 single point with band energies (78 atoms, 12 k-points, bands at 7 k-points, spin-polarised): 94 s on 32 vCPUs (AMD EPYC).", "r²SCAN+rVV10 single point with independent-particle optics (78 atoms, 80 k-points, 334 bands, k·p interpolation between the k-points, spin-polarised): 7.8 min on 16 vCPUs (Intel Xeon).", "r²SCAN+rVV10 single point with independent-particle optics (78 atoms, 80 k-points, 1 k-point for the optics, 111 empty bands, spin-polarised): 5.2 min on 16 vCPUs (Intel Xeon).", "Together these used 4.3 vCPU-hours."]}}